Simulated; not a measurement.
{"formula": "SrSn(PO4)2", "space_group": "C2/c", "property": "point defect", "of": {"defect": "Li on Sr's site"}, "method": {"name": "DD-RSH-CAM supercell at one k-point, with the atoms held where r²SCAN left them after a search in PBEsol, and corrected for its size", "program": "VASP 6.6.1, with our DFT code for the band gap and the permittivities, and pydefect 0.10.1 for the correction", "known_error": "Four deep acceptors' levels were 0.4 to 1.2 eV deeper than measured."}, "notes": ["Charges from +1 to −1 were calculated, in a supercell of 96 atoms whose images lie 9.7 Å apart. There, at one mean-value k-point, away from Γ, VASP relaxed nine defect structures with PBEsol, and then, with r²SCAN, the best at each charge that the defect held. A relaxation stops, often at its first step in the second functional, once it is predicted to gain under 4 meV more in the first or 8 meV in the second, and that gain is counted. One that runs out of steps may have up to 50 meV left. The size correction (after Kumagai and Oba) uses a static permittivity of 6.5 to 9.5 by axis.", "VASP then ran DD-RSH-CAM on three of the defect's structures and on the perfect cell, with the atoms held. Those are the states that were stable in r²SCAN or might become so, and the hybrid hasn't tested any other charge. The valence-band top is the perfect cell's highest level, moved by r²SCAN's step from its k-point to the true top, and the gap of 8.4 eV is DD-RSH-CAM's by our DFT code. These values leave out spin–orbit coupling, which hardly changes the ground state's gap. DD-RSH-CAM's share of exact exchange falls from 100% at short range to 36% at long range, which is the inverse of the crystal's electronic permittivity, and is half way between at 0.3 Å.", "Only the nearest neighbours are listed, so longer bonds may be left out.", "In our tests on nine oxides of Zn, Cd or main-group metals, DD-RSH-CAM's gap was always wider than the measured one, by 0.7 eV on average. So this gap may be too wide, and levels may lie nearer one edge or both than is given.", "The remaining notes are on the crystal's structure and ground state.", "The gap in r²SCAN is typically 20 to 30% too narrow, by our tests."], "caution": "Some of these results are doubtful; see the notes after them.", "structure": {"cell": {"a": 16.746, "b": 5.24, "c": 8.133, "beta": 115.98}, "sites": [["Sr", "4e", 0, 0.6796, 0.25], ["Sn", "4c", 0.25, 0.25, 0], ["P", "8f", 0.1416, 0.2383, 0.258], ["O", "8f", 0.0513, 0.2801, 0.1012], ["O", "8f", 0.1416, 0.0197, 0.8544], ["O", "8f", 0.1584, 0.459, 0.3983], ["O", "8f", 0.2209, 0.2297, 0.2127]], "relaxed_in": "r²SCAN", "starting_structure": "a measured one from the Crystallography Open Database"}, "values": {"host_band_gap_eV": 8.39, "stable_charges": [0, -1], "further_charges_may_be_stable": true, "transition_levels": [{"charges": "0/-1", "above_valence_band_eV": 2.59, "below_conduction_band_eV": 5.79}]}, "ground_state": {"method": "r²SCAN", "program": "our DFT code", "energy_above_hull_meV_per_atom": 0, "magnetic_order": "none"}, "notes_on_the_results": {"notes": ["As the Fermi level rises through the gap, the defect's charge goes from 0 to −1. (0/−1) lies 2.59 eV above the valence-band top and 5.79 eV below the conduction-band bottom. No positive state was found to be stable in the gap (but no starting structure put a second hole into the first one's distortion).", "Counting from the valence-band top, the study from r²SCAN's energies, in HSE06's gap of 5.8 eV, has (0/−1) at 1.65 eV. That puts (0/−1) 4.17 eV below HSE06's conduction-band bottom. That study's energy at a charge of 0 isn't plain r²SCAN's, whose self-interaction tends to spread a carrier. The trapped hole's energy is taken from its orbital, as calculated in the same structure without that carrier.", "At a charge of −1, it has 3 O at 1.92 to 2.13 Å, where Sr had 8 O at 2.61 to 2.74 Å (of which 5 O are now 2.95 to 3.85 Å away), and lies 1.1 Å off the site. At a charge of 0, with one unpaired electron and 84% of the atoms' spin on one O, it has 5 O at 1.88 to 2.84 Å, where Sr had 8 O at 2.61 to 2.74 Å (of which 3 O are now 3.19 to 3.82 Å away), and lies 1.1 Å off the site.", "At a charge of 0, DD-RSH-CAM leaves a force of 2.0 eV/Å, net of any in the perfect cell, on an atom, so that state might gain up to some tenths of an eV by relaxing. With self-interaction taken out, the study in r²SCAN traps a hole 1.65 eV from the valence-band top, at a charge of 0. Methods can differ by half an eV or more on such a carrier, even on one structure."]}, "run_times": {"this_property": ["Our DFT code, r²SCAN DFPT permittivity and Born charges with their ground state (24 atoms, 36 k-points, further k-points of its own for the field's response): 10 s on 16 vCPUs (AMD EPYC).", "Our DFT code, RPA@r²SCAN dielectric matrix at one q-point with its ground state (24 atoms, 3 k-points, 1,338 empty bands, 150 eV screening cutoff): 30 s on 16 vCPUs (AMD EPYC).", "Our DFT code, DD-RSH-CAM single point (24 atoms, 16 k-points): 55 s on 16 vCPUs (AMD EPYC).", "Our DFT code, r²SCAN single point (24 atoms, 36 k-points): 17 s on 4 vCPUs (AMD EPYC).", "Our DFT code, HSE06 single point (24 atoms, 16 k-points): 40 s on 16 vCPUs (AMD EPYC).", "Our DFT code, r²SCAN single point with band energies (24 atoms, 72 k-points, bands at 4 k-points): 8 s on 16 vCPUs (AMD EPYC).", "Our DFT code, r²SCAN DFPT Γ-point phonons, permittivity and Born charges with their ground state (24 atoms, 36 k-points, further k-points of its own for the field's response): 44 s on 16 vCPUs (AMD EPYC).", "pydefect, finite-size charge corrections, 18 runs: 2 to 6 s each on 4 vCPUs, summing to 64 s.", "Its runs, timed or not, include those on the perfect crystal, and the semilocal search for the defect's structures."]}}